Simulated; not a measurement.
{"formula": "CoAl", "space_group": "Pm-3m", "property": "relaxed structure and ground state", "method": {"name": "r²SCAN0", "program": "dft", "in_general": "The crystal is relaxed with density functional theory in a plane-wave PAW code, using r²SCAN0, a hybrid of r²SCAN with a quarter of exact exchange, with spin. DFT starts from a learned potential's guess (PET-MAD or PET-OMat) where that lies near the starting structure, and from the starting structure too where the guess goes far. A few collinear magnetic orders are tried wherever a moment survives, and the relaxation keeps the starting symmetry unless such an order lowers it. All this is at 0 K, for perfectly ordered crystals, without zero-point energy, spin–orbit coupling, a Hubbard U or long-range dispersion forces. Here r²SCAN relaxes each crystal first and searches its magnetic orders. r²SCAN0 then relaxes it again on a coarser k-mesh, and its energy is corrected to the usual mesh by the change that r²SCAN shows between the two. In HSE06, where we tested it, that leaves an error of about 2 meV per atom in an insulator, and up to 20 in a metal. Where both functionals give a crystal no moments and a gap of over 0.15 eV, and r²SCAN shows that the coarser mesh displaces its structure, that is corrected in the same way.", "caveats": ["In a magnetic alloy or element, r²SCAN0 has several states of the d orbitals, and one of lower symmetry may lie below this one. In our tests in HSE06 one did in four of eight such metals, by 0.04 to 0.21 eV per atom.", "The hcp Co that was compared keeps the crystal's symmetry. In our tests in HSE06, a state of its d orbitals with lower symmetry lay up to 0.11 eV per atom below that, though still above fcc Co."]}, "notes": ["In a magnetic alloy or element, r²SCAN0 has several states of the d orbitals, and one of lower symmetry may lie below this one. In our tests in HSE06 one did in four of eight such metals, by 0.04 to 0.21 eV per atom.", "r²SCAN0 began from r²SCAN's result, and ran on a coarser k-mesh. Its energy is corrected to the usual mesh by the change that r²SCAN shows between the two, which in a metal leaves it uncertain by 5 to 20 meV per atom.", "The hcp Co that was compared keeps the crystal's symmetry. In our tests in HSE06, a state of its d orbitals with lower symmetry lay up to 0.11 eV per atom below that, though still above fcc Co."], "values": {"volume_Å3_per_atom": 12.31, "density_g_per_cm3": 5.79, "formation_energy_eV_per_atom": -0.559, "band_gap_eV": 0.0, "magnetic_order": "antiferromagnetic", "net_spin_moment_μB_per_formula_unit": 0.0, "largest_atomic_spin_moment_μB": 1.67}, "structure": {"cell": {"a": 2.909}, "sites": [["Co", "1a", 0, 0, 0], ["Al", "1b", 0.5, 0.5, 0.5]], "relaxed_in": "r²SCAN0", "starting_structure": "a calculated one from the Open Quantum Materials Database", "before_relaxation": {"space_group": "Pm-3m", "cell": {"a": 2.82}, "sites": [["Co", "1a", 0, 0, 0], ["Al", "1b", 0.5, 0.5, 0.5]]}}, "notes_on_the_results": {"notes": ["Relaxed CoAl: space group Pm-3m, 2 atoms in the primitive cell, 12.31 Å³ per atom, 5.79 g/cm³", "Neighbours: Co has 8 Al at 2.52 Å and 6 Co at 2.91 Å. Al has 8 Co at 2.52 Å and 6 Al at 2.91 Å.", "Formation energy: −0.559 eV per atom, from hcp Co (space group P6_3/mmc, antiferromagnetic in the lowest state that our search found in r²SCAN0, unlike the real metal) and fcc Al (space group Fm-3m).", "Magnetism: antiferromagnetic, with no net moment. Spins are opposed in 2/3 of the Co–Co pairs at 2.91 Å and in 2/3 at 4.11 Å. The spins form alternating (110) layers, 2.1 Å apart. The moments within atomic spheres, whose radii are about 0.4 of each atom's shortest bond and so grow with it, are Co ±1.67 μB. This order is the lowest that a search in r²SCAN found from six collinear starts. In r²SCAN itself, the best order with opposed spins lies 21 meV per Co below parallel spins.", "This order strains the crystal by up to 2.2%, which is averaged out in the structure above.", "r²SCAN had relaxed the crystal to 11.37 Å³ per atom.", "Band gap (r²SCAN0): none, so it is a metal."]}, "run_times": {"this_calculation": ["r²SCAN single point, 13 runs: from 3 s (2 atoms, 500 k-points, spin-polarised) to 12 s (4 atoms, 4,312 k-points, spin-polarised) on 4 vCPUs (AMD EPYC), summing to 76 s.", "r²SCAN single point (8 atoms, 864 k-points, spin-polarised, light settings): 6 s on 16 vCPUs (Intel Xeon).", "r²SCAN relaxation, 4 runs (spin-polarised): from 9 s (2 atoms, 4,000 k-points, 6 steps) to 13 s (2 atoms, 9,826 k-points, 4 steps) on 4 vCPUs (AMD EPYC), summing to 43 s.", "r²SCAN relaxation (4 atoms, 5,488 k-points, spin-polarised, 5 steps): 16 s on 16 vCPUs (Intel Xeon).", "r²SCAN0 single point, 5 runs (spin-polarised): from 85 s (2 atoms, 2,048 k-points) to 5.1 min (4 atoms, 1,024 k-points) on 16 vCPUs, summing to 16 min.", "r²SCAN0 relaxation, 2 runs (spin-polarised): 12 min (2 atoms, 2,048 k-points, 10 steps) and 20 min (4 atoms, 1,024 k-points, 7 steps) on 16 vCPUs (Intel Xeon).", "Together these used 13 vCPU-hours."]}}